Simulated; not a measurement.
{"formula": "Ba5Re3O15Cl", "space_group": "P6_3cm", "property": "band gap under pressure", "method": {"name": "r²SCAN, from cells of slightly less and more volume with the shape and atoms relaxed, at 0 K", "program": "dft", "known_error": "In our tests of r²SCAN on nine mostly stiff crystals without moments, the gap's dE/d ln V was on average 1.0 eV from the measured one and its dE/dP 7 meV per GPa, though a soft crystal's error per GPa can be many times that."}, "notes": ["The slopes leave out spin–orbit coupling, which can change them.", "The remaining notes are on the crystal's structure and ground state.", "The gap in r²SCAN is typically 20 to 30% too narrow, by our tests."], "caution": "Some of these results are doubtful; see the notes after them.", "structure": {"cell": {"a": 10.963, "c": 7.811}, "sites": [["Ba", "4b", "1/3", "2/3", 0], ["Ba", "6c", 0.2632, 0, 0.2396], ["Re", "6c", 0.3916, 0, 0.7946], ["O", "6c", 0.2965, 0, 0.6165], ["O", "12d", 0.1304, 0.5527, 0.2551], ["O", "12d", 0.1316, 0.3897, 0.9353], ["Cl", "2a", 0, 0, 0.4565]], "relaxed_in": "r²SCAN", "starting_structure": "a calculated one from the Materials Project"}, "values": {"gap_slope_with_pressure_meV_per_GPa": 13.6, "gap_slope_with_log_volume_eV": -0.79, "least_direct_gap_slope_with_log_volume_eV": -0.67, "hydrostatic_bulk_modulus_GPa": 57.7}, "ground_state": {"method": "r²SCAN", "program": "dft", "energy_above_hull_meV_per_atom": 0, "band_gap_eV": 3.06, "band_gap_with_spin_orbit_eV": 3.03, "magnetic_order": "none"}, "notes_on_the_results": {"notes": ["With 2% less and more volume (steps of 0.02 in ln V), and the shape and atoms relaxed, the pressure changes by +1.23 and −1.07 GPa, which is a bulk modulus of 57.7 GPa. Each 1% of volume changes a by 0.31% and c by 0.37%.", "The r²SCAN gap changes by +16 meV when squeezed and by −15 meV when stretched, so dE/d ln V is −0.79 eV and dE/dP is 13.6 meV per GPa.", "The least direct gap changes by +14 meV when squeezed and by −13 meV when stretched, so its dE/d ln V is −0.67 eV and its dE/dP is 11.6 meV per GPa.", "A slope of under 1 eV in the volume is within the method's error, so even its sign is unsure."]}, "run_times": {"this_property": ["r²SCAN relaxation in a fixed cell, 7 runs (48 atoms, 80 k-points): from 35 s (3 steps) to 2.0 min (4 steps) on 16 vCPUs, summing to 7.1 min.", "r²SCAN single point with band energies, 3 runs (48 atoms, bands at 20 k-points): from 24 s (3×3×3 k-mesh) to 28 s (12 k-points) on 16 vCPUs (AMD EPYC), summing to 80 s.", "Together these used 2.3 vCPU-hours."]}}